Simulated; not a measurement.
{"formula": "KCuPO4", "space_group": "P2_1", "property": "orbital make-up of the electronic states", "method": {"name": "r²SCAN+U (U = 3 eV on Cu), with Löwdin's projections of the states", "program": "our DFT code", "known_error": "In our tests on eleven compounds of Cr to Ni, VASP's U, which acts on other orbitals than our DFT code's, gave the d states 1 to 9 points more of the valence edge, in one made the lowest empty state another band's, and moved the d states' centre up by up to 0.4 eV and the anion's p down by up to 0.6 in the five where those were compared, while another choice of orbitals often changes a share by 10 to 60% of itself."}, "notes": ["Our DFT code projects the states on free atoms' orbitals, made orthogonal by Löwdin's method, and our own script averages over energy, so counts and shares are approximate.", "A shell's centre is the mean energy of the middle 80% of its filled states, over all its element's atoms, and its marks are the means around their 10% and 90% points. Its count includes its share of the bonds, so a formally empty shell has one too.", "What a shell has below the lowest energy that is counted, as in the 2s bands of N, O and F, is left out, so its count can be short.", "Energies are from the valence-band top, and states are counted down to −12 eV, or −17 for K 3p. A shell may have gaps between its marks, so its centre is a mean and needn't be a level. Weight in a distant band can pull a mark far out, and the centre too.", "The U lowers the filled states of the shell that it acts on and raises the empty ones, so these figures depend on its size.", "The shares of the highest filled and the lowest empty state are means over any states that are degenerate with them. Those within 0.3 eV can differ, since a flatter band nearby can outweigh that state.", "The rest of the states lies in shells that aren't named, such as most elements' outer s, or in no orbital, as between the atoms. Most metals' empty p shells aren't projected on, so their neighbours' counts and shares take in part of that weight.", "The remaining notes are on the crystal's structure and ground state.", "A real form can lie above another if it is made at high pressure or temperature. DFT can also misrank two forms, as r²SCAN puts rutile above anatase, and hcp Co above bcc.", "In our tests on ten oxides and oxychlorides of divalent Cu, the gap in r²SCAN with a U missed measured ones by 0.4 eV on average, and was from 1.0 too narrow to 0.4 too wide.", "r²SCAN+U can choose the wrong magnetic order, or give one to a crystal that really has none."], "caution": "The crystal's structure or ground state is in some doubt; see the notes after the results.", "values": {"filled_shells": {"K 3p": {"electrons_per_atom": 6.0, "centre_eV": -11.23, "lower_mark_eV": -11.5, "upper_mark_eV": -11.0}, "Cu 3d": {"electrons_per_atom": 9.2, "centre_eV": -3.17, "lower_mark_eV": -5.4, "upper_mark_eV": -1.2}, "P 3p": {"electrons_per_atom": 1.1, "centre_eV": -4.96, "lower_mark_eV": -6.3, "upper_mark_eV": -2.2}, "O 2p": {"electrons_per_atom": 5.1, "centre_eV": -2.81, "lower_mark_eV": -6.3, "upper_mark_eV": -0.4}}, "shares_within_0.3_eV_of_the_valence_band_top_percent": {"O 2p": 83, "Cu 3d": 15, "the rest": 2}, "shares_within_0.3_eV_of_the_conduction_band_bottom_percent": {"Cu 3d": 69, "O 2p": 24, "P 3p": 1, "the rest": 6}, "shares_of_the_highest_filled_state_percent": {"O 2p": 83, "Cu 3d": 15, "the rest": 2}, "shares_of_the_lowest_empty_state_percent": {"Cu 3d": 68, "O 2p": 24, "P 3p": 1, "the rest": 7}}, "structure": {"cell": {"a": 4.949, "b": 9.676, "c": 8.266, "beta": 92.84}, "sites": [["K", "2a", 0.2205, 0, 0.2669], ["K", "2a", 0.2367, 0.149, 0.7583], ["Cu", "2a", 0.2338, 0.7803, 0.9178], ["Cu", "2a", 0.3467, 0.379, 0.4072], ["P", "2a", 0.2639, 0.6908, 0.5619], ["P", "2a", 0.2487, 0.462, 0.0443], ["O", "2a", 0.0355, 0.2232, 0.4401], ["O", "2a", 0.0885, 0.3373, 0.9725], ["O", "2a", 0.147, 0.591, 0.9532], ["O", "2a", 0.1945, 0.4808, 0.2255], ["O", "2a", 0.3106, 0.5343, 0.5569], ["O", "2a", 0.4129, 0.773, 0.4323], ["O", "2a", 0.4451, 0.9426, 0.9781], ["O", "2a", 0.4218, 0.7476, 0.7212]], "relaxed_in": "r²SCAN+U (U = 3 eV on Cu)", "starting_structure": "a calculated one from the Open Quantum Materials Database"}, "ground_state": {"method": "r²SCAN+U", "program": "our DFT code", "energy_above_hull_meV_per_atom": 9, "magnetic_order": "antiferromagnetic"}, "notes_on_the_results": {"notes": ["The highest energy at which K 3p holds most of the states is −10.98 eV, and the next band begins 2.50 eV above that.", "The remaining notes are on the crystal's structure and ground state.", "The crystal lies 9 meV per atom above another structure of this formula, a measured one (COD 8104472) in space group Pbca.", "The electrons with a U may settle in several states, and this is the lowest that a search found in this cell."]}, "run_times": {"this_property": ["Our DFT code, r²SCAN+U single point with density of states (56 atoms, 45 k-points, 264-point k-mesh for the density of states, spin-polarised): 19 min on 16 vCPUs (AMD EPYC)."]}}